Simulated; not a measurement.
{"formula": "Ba2CaGaTe5", "space_group": "Cmc2_1", "property": "magnetic ground state among collinear orders", "method": {"name": "r²SCAN+rVV10", "program": "dft", "known_error": "On insulators without a U in our tests, it told rightly whether a magnet has a net moment or is an antiferromagnet in 124 of 135, missed measured ordered moments by 0.4 μB on average, and gave an order to 9 of 22 that really have none. Its competing phases and elements may have used any of our builds. Put on one zero, their energies agreed within 0.13 meV per atom in nine of ten, but about one magnetic run in fifty ended in another state."}, "notes": ["The moments are spins alone, and a site's is that within a sphere whose radius is about 0.4 of its atom's shortest bond.", "A label such as Te2 counts that element's sites, in the structure's order.", "The values with spin–orbit coupling rest on a further run, with no atom moved and the spins started along c. All the others leave it out.", "The ground state's band edges weren't searched for again with spin–orbit coupling, so its gap with that may be too wide. The ground state's two gaps alone don't show whether spin–orbit coupling has inverted the bands.", "Where the moments lie on non-metals, the gap in r²SCAN+rVV10 can be far narrower than a hybrid functional's."], "caution": "Some of these results are doubtful; see the notes after them.", "values": {"magnetic_order": "antiferromagnetic", "kind_of_order_is_decided_in_this_method": true, "net_moment_μB_per_formula_unit": 0.0, "site_moments_μB": {"Te2": [0.32, -0.32], "Te3": [0.03, -0.03], "Te5": [0.1, -0.1]}, "with_spin_orbit": {"sizes_of_spin_moments_μB": {"Te": {"from": 0.0, "to": 0.3}}}, "without_it_on_the_same_k_points": {"sizes_of_spin_moments_μB": {"Te": {"from": 0.0, "to": 0.32}}}, "list_of_orders": [{"order": "the ground state's order (spins opposed in all of the Te2–Te2 pairs at 4.56 Å, half at 7.90 Å and half at 9.97 Å)", "energy_meV_per_magnetic_atom": -64}, {"order": "spins opposed in none of the Te2–Te2 pairs at 4.56 Å, half at 7.90 Å and all at 9.97 Å", "energy_meV_per_magnetic_atom": -60}, {"order": "spins opposed in none of the Te2–Te2 pairs at 4.56 Å, all at 7.90 Å and all at 9.97 Å", "energy_meV_per_magnetic_atom": -60}, {"order": "spins opposed in none of the Te2–Te2 pairs at 4.56 Å, none at 7.90 Å and all at 9.97 Å", "energy_meV_per_magnetic_atom": -60}, {"order": "no moments", "energy_meV_per_magnetic_atom": 0}]}, "structure": {"cell": {"a": 4.568, "b": 19.424, "c": 14.364}, "sites": [["Ba", "4a", 0, 0.1196, 0], ["Ba", "4a", 0, 0.1355, 0.3388], ["Ca", "4a", 0, 0.1814, 0.6651], ["Ga", "4a", 0, 0.4572, 0.2796], ["Te", "4a", 0, 0.0164, 0.6801], ["Te", "4a", 0, 0.3161, 0.0134], ["Te", "4a", 0, 0.3251, 0.3236], ["Te", "4a", 0, 0.338, 0.665], ["Te", "4a", 0, 0.5177, 0.4423]], "relaxed_in": "r²SCAN+rVV10", "starting_structure": "a calculated one from the Alexandria database"}, "ground_state": {"method": "r²SCAN+rVV10", "program": "dft", "energy_above_hull_meV_per_atom": 87}, "notes_on_the_results": {"notes": ["By their coarse meshes of k-points, the list's energies can be several meV off.", "The crystal's relaxation moved far from the starting structure.", "Spins are opposed in all of the Te2–Te2 pairs at 4.57 Å. The spins form (110) layers 1.6 to 2.8 Å apart, two up and two down.", "This is the lowest state found from eight collinear starts. The list's distances and energies, per magnetic atom, are from rougher runs with fewer k-points, on the structure relaxed from parallel spins. With the two compared states relaxed and with the full k-points, this state lies 10.0 meV per magnetic atom below parallel spins. The list leaves out further states, from −51 up. The atoms that count as magnetic here are 1/5 of the Te.", "By our own fit to the orders' energies, the couplings compete. So a non-collinear order, which this search leaves out, may be lower.", "In its magnetic order, a distortion shifts atoms by up to 0.01 Å, which is averaged out in the structure that is given."]}}